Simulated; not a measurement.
{"formula": "Li3BaSb2", "space_group": "C2/m", "property": "Mössbauer parameters", "of": {"nucleus": "121Sb"}, "method": {"name": "r²SCAN+rVV10", "program": "dft", "known_error": "In our tests its isomer shifts missed 16 measured ones by 0.5 mm/s on average, and its quadrupole couplings missed 83 measured ones of various elements, three of them Sb's, by 10% in the median."}, "notes": ["The parameters are for atoms at rest. Velocities are for the γ ray of 37.13 keV. The coupling is eQVzz, for the ground level's tabulated quadrupole moment Q of −543 mb (Stone, IAEA, INDC(NDS)-0833, 2021). A site's number counts its element's sites in the structure's order.", "The isomer shift is against InSb, from the density at the nucleus by a straight line that is fitted to the measured shifts of 16 sites. In our tests that line put InSb itself at +0.47 mm/s, and not at zero. How well it ranks similar crystals hasn't been tested.", "Spin–orbit coupling is left out, which can move the gradients at and beside Sb. In our tests it moved some heavy elements' by next to nothing, and Bi's in Bi₂Se₃ by over half."], "caution": "The crystal's structure or ground state is in some doubt; see the notes after the results.", "structure": {"cell": {"a": 16.964, "b": 4.766, "c": 8.394, "beta": 114.83}, "sites": [["Li", "4i", 0.0267, 0, 0.3551], ["Li", "4i", 0.3134, 0, 0.5418], ["Li", "4i", 0.3934, 0, 0.3054], ["Ba", "4i", 0.1496, 0, 0.0809], ["Sb", "4i", 0.1806, 0, 0.6693], ["Sb", "4i", 0.4799, 0, 0.8181]], "relaxed_in": "r²SCAN+rVV10", "starting_structure": "a calculated one from the Alexandria database"}, "values": {"sites": {"Sb1": {"isomer_shift_mm_per_s": 1.56, "quadrupole_coupling_mm_per_s": 2.43, "Vzz_1e21_V_per_m2": -5.55, "asymmetry": 0.24, "Vzz_axis": "along b"}, "Sb2": {"isomer_shift_mm_per_s": 0.97, "quadrupole_coupling_mm_per_s": -19.45, "Vzz_1e21_V_per_m2": 44.4, "asymmetry": 0.05, "Vzz_axis": "towards a neighbouring Sb"}}, "mean_isomer_shift_mm_per_s": 1.26}, "ground_state": {"method": "r²SCAN+rVV10", "program": "dft", "energy_above_hull_meV_per_atom": 18, "magnetic_order": "none"}, "notes_on_the_results": {"notes": ["By Löwdin's projections, Sb1's valence shell holds 1.60 s and 4.52 p electrons, of which the p orbital along the axis of Vzz holds 1.54 electrons, and the two across it 1.49 each on average; Sb2's valence shell holds 1.59 s and 4.08 p electrons, of which the p orbital along the axis of Vzz holds 1.02 electrons, and the two across it 1.53 each on average. These counts move charge from anions to cations, so they compare only between sites with like neighbours, and to about 0.03 electron. In our tests such counts followed large changes of a gradient, but not always those of about 10%. In a few test crystals an s electron was worth about −19 mm/s of shift, and a p electron +1.", "The remaining notes are on the crystal's structure and ground state.", "In r²SCAN+rVV10, a gap as narrow as this crystal's is often half the real one, or less."]}, "run_times": {"this_property": ["r²SCAN+rVV10 single point with electric field gradients (12 atoms, 135 k-points): 13 s on 16 vCPUs (Intel Xeon).", "r²SCAN+rVV10 single point (12 atoms, 135 k-points): 16 s on 16 vCPUs (Intel Xeon).", "Together these used 7.7 vCPU-minutes."]}}